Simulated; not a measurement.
{"formula": "Ca2YAg3", "space_group": "P4/mmm", "property": "relaxed structure and formation energy", "method": {"name": "r²SCAN", "program": "dft", "known_error": "On alloys and other crystals with few anions or none in our tests, it missed measured formation enthalpies by 0.05 eV per atom and volumes by 1.5% on average. Its competing phases and elements may have used any of our builds. Put on one zero, their energies agreed within 0.13 meV per atom in nine of ten, but about one magnetic run in fifty ended in another state."}, "notes": ["A learned potential took the relaxation's first steps, and DFT finished it. No distortion of lower symmetry was looked for, except any that an order of spins or orbitals brings, so the crystal may be unstable against one.", "The hull is built from a list of measured and predicted phases of these elements, in the same method. Most of those were relaxed by a learned potential and then loosely by DFT, which in a few left the potential's cell as it was.", "In our tests the cohesive energies of 22 transition metals missed by 0.4 eV per atom on average, and a compound carries its elements' errors in proportion.", "The states at the Fermi level are averaged over about 0.1 eV.", "A label such as Ag1 counts that element's sites, in the structure's order.", "The formation energy is relative to fcc Ca, hcp Y (ferromagnetic in r²SCAN, unlike the real metal; the moments lower that metal by about 40 meV per Y atom) and fcc Ag.", "Our list of phases has no other structure of this formula, so none was compared."], "values": {"formation_energy_eV_per_atom": -0.292, "energy_above_hull_meV_per_atom": 21, "cohesive_energy_eV_per_atom": 3.11, "band_gap_eV": 0.0, "states_at_fermi_level_per_eV_per_atom": 0.7, "unenhanced_sommerfeld_coefficient_mJ_per_K2_per_mol_of_atoms": 1.65, "density_g_per_cm3": 5.53, "volume_Å3_per_atom": 24.66, "magnetic_order": "none", "dimensions_of_bonding": 3, "is_polar": false, "nearest_neighbours_Å": {"Y–Ag": 3.09, "Ca–Ag": 3.19}, "neighbours": {"Ca": "8 Ag (4 at 3.19 and 4 at 3.25 Å), 1 Y at 3.64 Å and 5 Ca (4 at 3.67 and 1 at 3.73 Å)", "Y": "8 Ag at 3.09 Å, 2 Ca at 3.64 Å and 4 Y at 3.67 Å", "Ag1": "8 Ca at 3.19 Å and 4 Ag at 3.67 Å", "Ag2": "4 Y at 3.09 Å, 4 Ca at 3.25 Å and 5 Ag (1 at 3.35 and 4 at 3.67 Å)"}, "lowest_mixture_of_other_formulas": [{"formula": "CaAg", "space_group": "Pnma", "share_of_atoms": 0.667, "formation_energy_eV_per_atom": -0.308, "structure_is_by_analogy": true}, {"formula": "YAg", "space_group": "Pm-3m", "share_of_atoms": 0.333, "formation_energy_eV_per_atom": -0.323, "structure_is_from": "the Materials Project"}], "energy_above_that_mixture_meV_per_atom": 21}, "structure": {"cell": {"a": 3.666, "c": 11.009}, "sites": [["Ca", "2g", 0, 0, 0.3308], ["Y", "1a", 0, 0, 0], ["Ag", "1d", 0.5, 0.5, 0.5], ["Ag", "2h", 0.5, 0.5, 0.1524]], "relaxed_in": "r²SCAN", "before_relaxation": {"source": "a calculated one from the Alexandria database", "space_group": "P4/mmm", "cell": {"a": 3.691, "c": 11.082}, "sites": [["Ca", "2g", 0, 0, 0.3304], ["Y", "1a", 0, 0, 0], ["Ag", "1d", 0.5, 0.5, 0.5], ["Ag", "2h", 0.5, 0.5, 0.1533]]}}, "notes_on_the_results": {"notes": ["The CaAg in the mixture lies 2 meV per atom below a measured form, which is in space group Cmcm (COD 1509163).", "The relaxed crystal is itself among the listed phases, one from Alexandria.", "No lower state came from starting with parallel or opposed spins."]}, "run_times": {"relaxation_and_ground_state": ["The learned potential PET-MAD, first guess at the structure, which DFT may not use (6 atoms): 14 s on 4 vCPUs (Intel Xeon).", "r²SCAN single point, 10 runs: from 8 s (6 atoms, 200 k-points, light settings) to 29 s (12 atoms, 128 k-points, spin-polarised, light settings) on 4 vCPUs, summing to 2.8 min.", "r²SCAN relaxation (6 atoms, 256 k-points, 4 steps): 13 s on 4 vCPUs (Intel Xeon).", "r²SCAN single point with band energies (6 atoms, 288 k-points, bands at 149 k-points): 20 s on 4 vCPUs (Intel Xeon).", "Together these used 14 vCPU-minutes."]}}